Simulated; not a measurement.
{"formula": "La2Sc3Ge4", "space_group": "P2_1/c", "property": "plasma frequency and Fermi velocity", "method": {"name": "r²SCAN", "program": "The DFT code and BoltzTraP2 26.3.1", "known_error": "In our tests on 28 metals, its plasma frequencies missed the measured ones by 13% in the median and were mostly too high, most of all in the magnets Fe and FeSn, at 1.7 and 2.6 times the measured."}, "notes": ["BoltzTraP2 interpolated the bands from 385 irreducible k-points. The sums over the Fermi surface are at 300 K, without spin–orbit coupling. The plasma frequency is Drude's, unscreened. All electrons are taken to have one mean free path λ, which isn't calculated. Correlations that make electrons heavier are left out."], "values": {"plasma_frequency_eV": 1.8, "rms_fermi_velocity_1e5_m_per_s": 2.16, "resistivity_times_mean_free_path_1e-16_ohm_m2": 35.0, "lowest_plasma_frequency_eV": 1.44, "highest_plasma_frequency_eV": 1.96, "resistivity_times_mean_free_path_along_best_axis_1e-16_ohm_m2": 30.1, "resistivity_times_mean_free_path_along_worst_axis_1e-16_ohm_m2": 49.7}, "structure": {"cell": {"a": 7.633, "b": 7.69, "c": 7.478, "beta": 109.67}, "sites": [["La", "4e", 0.3073, 0.1733, 0.4345], ["Sc", "2a", 0, 0, 0], ["Sc", "4e", 0.2451, 0.6641, 0.2478], ["Ge", "4e", 0.0006, 0.1358, 0.6405], ["Ge", "4e", 0.4122, 0.545, 0.6377]], "relaxed_in": "r²SCAN", "starting_structure": "a calculated one from the Alexandria database"}, "ground_state": {"method": "r²SCAN", "program": "dft", "energy_above_hull_meV_per_atom": 0, "magnetic_order": "none"}, "notes_on_the_results": {"notes": ["The plasma frequency is 1.96 eV at 4° from [10−1], 1.95 along b and 1.44 at 5° from [101], with a root mean square of 1.80. On their own k-mesh, these sums have 0.61 states per eV and atom at the Fermi level.", "The resistivity times λ is 30.1 × 10⁻¹⁶ Ω m² along b, 30.8 at 10° from [10−1] and 49.7 at 11° from [101], with a harmonic mean of 35.0."]}, "run_times": {"this_property": ["r²SCAN single point with band energies, 5 runs (18 atoms, 120 k-points): from 25 s (bands at 64 k-points) to 61 s (bands at 385 k-points) on 16 vCPUs (Intel Xeon), summing to 3.9 min.", "BoltzTraP2, band interpolation and Boltzmann transport, 3 runs (18 atoms, 8 bands): from 3 s (64 irreducible k-points) to 4 s (385 irreducible k-points) on 4 vCPUs (AMD EPYC), summing to 10 s.", "Together these used 63 vCPU-minutes."]}}